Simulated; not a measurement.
{"formula": "(H3O)BF4", "space_group": "P-1", "property": "orbital make-up of the electronic states", "method": {"name": "r²SCAN+rVV10, with Löwdin's projections of the states", "program": "our DFT code", "known_error": "In our tests on 61 crystals, our DFT code and VASP agreed within 0.05 eV on a centre and 1 point on a share nine times in ten, but another choice of orbitals often changes a share by 10 to 60% of itself, and typically moves a centre by 0.1 eV, or by 0.3 for an early metal's d and 0.7 for a metal's p."}, "notes": ["Our DFT code projects the states on free atoms' orbitals, made orthogonal by Löwdin's method, and our own script averages over energy, so counts and shares are approximate.", "A shell's centre is the mean energy of the middle 80% of its filled states, over all its element's atoms, and its marks are the means around their 10% and 90% points. Its count includes its share of the bonds, so a formally empty shell has one too.", "What a shell has below the lowest energy that is counted, as in the 2s bands of N, O and F, is left out, so its count can be short.", "Energies are from the valence-band top, and states are counted down to −12 eV. A shell may have gaps between its marks, so its centre is a mean and needn't be a level. Weight in a distant band can pull a mark far out, and the centre too.", "The shares of the highest filled and the lowest empty state are means over any states that are degenerate with them. Those within 0.3 eV can differ, since a flatter band nearby can outweigh that state.", "The remaining notes are on the crystal's structure and ground state.", "In a crystal of molecules, the gap in r²SCAN+rVV10 was typically 35 to 45% narrower than by G₀W₀ in our tests."], "caution": "Some of these results are doubtful; see the notes after them.", "values": {"filled_shells": {"H 1s": {"electrons_per_atom": 0.4, "centre_eV": -6.78, "lower_mark_eV": -7.1, "upper_mark_eV": -4.8}, "B 2p": {"electrons_per_atom": 0.8, "centre_eV": -4.03, "lower_mark_eV": -4.8, "upper_mark_eV": -3.2}, "O 2p": {"electrons_per_atom": 4.9, "centre_eV": -4.35, "lower_mark_eV": -7.0, "upper_mark_eV": -0.9}, "F 2p": {"electrons_per_atom": 5.5, "centre_eV": -1.86, "lower_mark_eV": -4.8, "upper_mark_eV": -0.2}}, "shares_within_0.3_eV_of_the_valence_band_top_percent": {"F 2p": 97, "O 2p": 2}, "shares_within_0.3_eV_of_the_conduction_band_bottom_percent": {"H 1s": 50, "B 2p": 1, "O 2p": 1, "F 2p": 1, "the rest": 46}, "shares_of_the_highest_filled_state_percent": {"F 2p": 97, "O 2p": 3}, "shares_of_the_lowest_empty_state_percent": {"H 1s": 51, "O 2p": 1, "F 2p": 1, "the rest": 47}}, "structure": {"cell": {"a": 4.369, "b": 5.927, "c": 6.164, "alpha": 79.58, "beta": 80.3, "gamma": 85.17}, "sites": [["H", "2i", 0.0395, 0.3388, 0.2979], ["H", "2i", 0.1356, 0.8092, 0.8395], ["H", "2i", 0.2482, 0.8186, 0.5699], ["B", "2i", 0.4377, 0.7099, 0.2018], ["O", "2i", 0.0674, 0.8047, 0.6935], ["F", "2i", 0.2599, 0.5307, 0.3328], ["F", "2i", 0.2592, 0.8452, 0.0524], ["F", "2i", 0.2916, 0.3776, 0.9091], ["F", "2i", 0.5022, 0.848, 0.3525]], "relaxed_in": "r²SCAN+rVV10", "starting_structure": "a measured one from the Crystallography Open Database"}, "ground_state": {"method": "r²SCAN+rVV10", "program": "our DFT code", "energy_above_hull_meV_per_atom": 0, "magnetic_order": "none"}, "notes_on_the_results": {"notes": ["The rest of the states lies in shells that aren't named, such as most elements' outer s, or in no orbital, as between the atoms. At the conduction-band bottom it is so large that the named shells are a poor description.", "The remaining notes are on the crystal's structure and ground state.", "Its volume ends 13% smaller and its cell's a ends 8% shorter than in the measured structure from which it began. The calculation leaves out thermal and zero-point expansion."]}, "run_times": {"this_property": ["Our DFT code, r²SCAN+rVV10 single point with density of states (18 atoms, 150 k-points, 1,300-point k-mesh for the density of states): 30 s on 16 vCPUs (AMD EPYC)."]}}